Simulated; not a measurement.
{"formula": "Ba3Zn2In4", "space_group": "C2/m", "property": "relaxed structure and formation energy", "method": {"name": "r²SCAN", "program": "dft", "known_error": "On alloys and other crystals with few anions or none in our tests, it missed measured formation enthalpies by 0.05 eV per atom and volumes by 1.5% on average. Its competing phases and elements may have used any of our builds. Put on one zero, their energies agreed within 0.13 meV per atom in nine of ten, but about one magnetic run in fifty ended in another state."}, "notes": ["A learned potential took the relaxation's first steps, and DFT finished it. No distortion of lower symmetry was looked for, except any that an order of spins or orbitals brings, so the crystal may be unstable against one.", "The hull is built from a list of measured and predicted phases of these elements, in the same method. Most of those were relaxed by a learned potential and then loosely by DFT, which in a few left the potential's cell as it was.", "The states at the Fermi level are averaged over about 0.1 eV.", "A label such as Ba1 counts that element's sites, in the structure's order.", "The formation energy is relative to bcc Ba, hcp Zn and tetragonal In.", "Our list of phases has no other structure of this formula, so none was compared."], "values": {"formation_energy_eV_per_atom": -0.489, "energy_above_hull_meV_per_atom": 41, "cohesive_energy_eV_per_atom": 2.56, "band_gap_eV": 0.0, "states_at_fermi_level_per_eV_per_atom": 0.2, "unenhanced_sommerfeld_coefficient_mJ_per_K2_per_mol_of_atoms": 0.47, "density_g_per_cm3": 5.9, "volume_Å3_per_atom": 31.32, "magnetic_order": "none", "dimensions_of_bonding": 3, "is_polar": false, "nearest_neighbours_Å": {"Zn–In": 2.9, "Ba–In": 3.41}, "neighbours": {"Ba1": "8 In (2 at 3.41, 2 at 3.50 and 4 at 3.75 Å), 4 Zn at 3.53 Å and 2 Ba at 4.20 Å", "Ba2": "8 In at 3.48 to 4.09 Å, 4 Zn (1 at 3.52, 2 at 3.62 and 1 at 3.68 Å) and 2 Ba at 4.20 and 4.32 Å", "Zn": "3 In (2 at 2.90 and 1 at 2.96 Å) and 6 Ba at 3.52 to 3.68 Å", "In1": "2 Zn at 2.90 Å, 2 In at 3.06 and 3.46 Å and 6 Ba at 3.41 to 3.82 Å", "In2": "1 Zn at 2.96 Å, 3 In (2 at 3.07 and 1 at 3.46 Å) and 6 Ba at 3.50 to 4.09 Å"}, "lowest_mixture_of_other_formulas": [{"formula": "BaIn2", "space_group": "Imma", "share_of_atoms": 0.467, "formation_energy_eV_per_atom": -0.655, "structure_is_from": "the Materials Project"}, {"formula": "BaIn", "space_group": "Cmcm", "share_of_atoms": 0.267, "formation_energy_eV_per_atom": -0.579, "structure_is_from": "the Materials Project"}, {"formula": "BaZn5", "space_group": "Cmcm", "share_of_atoms": 0.267, "formation_energy_eV_per_atom": -0.26, "structure_is_from": "the Materials Project"}], "energy_above_that_mixture_meV_per_atom": 41}, "structure": {"cell": {"a": 12.146, "b": 5.04, "c": 9.83, "beta": 110.47}, "sites": [["Ba", "2a", 0, 0, 0], ["Ba", "4i", 0.3204, 0, 0.3511], ["Zn", "4i", 0.4071, 0, 0.7328], ["In", "4i", 0.0193, 0, 0.354], ["In", "4i", 0.2565, 0, 0.9139]], "relaxed_in": "r²SCAN", "before_relaxation": {"source": "a calculated one from the Alexandria database", "space_group": "C2/m", "cell": {"a": 12.21, "b": 5.103, "c": 9.925, "beta": 111.29}, "sites": [["Ba", "2a", 0, 0, 0], ["Ba", "4i", 0.3197, 0, 0.3514], ["Zn", "4i", 0.4092, 0, 0.7339], ["In", "4i", 0.0188, 0, 0.3542], ["In", "4i", 0.2576, 0, 0.9154]]}}, "notes_on_the_results": {"notes": ["The relaxed crystal is itself among the listed phases, one from Alexandria.", "No moments survive from a start with parallel spins.", "Its electrons could fill whole bands, but these overlap the next by at least 0.85 eV."]}, "run_times": {"relaxation_and_ground_state": ["The learned potential PET-MAD, first guess at the structure, which DFT may not use (9 atoms): 15 s on 4 vCPUs (Intel Xeon).", "r²SCAN single point, 2 runs (9 atoms): 14 s (120 k-points, light settings) and 16 s (30 k-points, spin-polarised) on 4 vCPUs (AMD EPYC).", "r²SCAN single point, 2 runs (9 atoms): 9 s (120 k-points, spin-polarised, light settings) and 11 s (375 k-points) on 16 vCPUs (AMD EPYC).", "r²SCAN relaxation (9 atoms, 120 k-points, 6 steps): 14 s on 16 vCPUs (AMD EPYC).", "r²SCAN single point with band energies (9 atoms, 180 k-points, bands at 229 k-points): 15 s on 16 vCPUs (AMD EPYC).", "Together these used 16 vCPU-minutes."]}}